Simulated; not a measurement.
{"reaction": "CoCp(C2H4)2 → CoCp(C2H4) + C2H4", "what": "Loss of C2H4 from (cyclopentadienyl)bis(ethylene)cobalt as a neutral molecule, in the gas", "ligands": {"Cp": "cyclopentadienyl", "C2H4": "ethylene"}, "about": "Each species is calculated as one uncharged molecule in vacuum, in its lowest form found, whatever its form in a real solid, liquid or vapour. Molecules are chosen to fill series, and some have never been made.", "series": ["Loss of C2H4 from MCp(C2H4)2 as a neutral molecule, in the gas", "Loss of C2H4 from Co(C2H4)2Z as a neutral molecule, in the gas"], "method": {"program": "The DFT code, in Gaussian basis sets, with all electrons and scalar relativity (X2C).", "structures": "Shapes, conformers and spins were searched with the learned potential OrbMol-v2. The lowest few of each spin were then relaxed in PBE0-D3(BJ), which also gave the harmonic vibrations. That used x2c-TZVPPall on C and H, and the energies' basis on other atoms.", "energies": "Single points on those structures, each with a search for lower electronic states, in x2c-TZVPPall (quadruple zeta from K on) with added diffuse functions, and with no counterpoise correction. Open shells are unrestricted, and so is a singlet where that lowers it. Each species has the spin that is lowest in ωB97M-V, which is the main method. ωB97M(2) is a double hybrid. Its second-order term can fail badly for a partly filled d shell, above all in the first row.", "CCSD(T)": "On restricted Hartree–Fock orbitals, in x2c-TZVPPall, plus MP2's change on going to x2c-QZVPPall with added diffuse functions. Hf to Hg instead have cc-pwCVTZ-PP and cc-pwCVQZ-PP, with core potentials. The valence is correlated, with any shells just under it, and the rest is frozen. It isn't extrapolated to a complete basis.", "thermal_terms": "An ideal gas at 1 bar, of rigid rotors with PBE0-D3(BJ)'s unscaled harmonic vibrations. The entropy of modes under about 100 cm⁻¹ is damped by Grimme's formula. Only one conformer counts, so entropies and free energies of floppy molecules are rough. All the methods share these terms, and the spin–orbit shift.", "charges_and_bond_orders": "Intrinsic charges and spin populations come from the DFT code's own form of intrinsic atomic orbitals, and bond orders are Wiberg–Mayer indices in similar orbitals.", "spin_orbit_coupling": "Only degenerate radicals' first-order lowering is counted, from their PBE0 orbitals, or for a free atom from the DFT code's built-in PBE atom."}, "check_against_measurements": "On 25 measured binding enthalpies of neutral ligands (mostly CO on transition metals, and amines and ethers on group 13), ωB97M-V is off by a mean of 13 kJ/mol (12%), and misses the marks that were set beforehand. Its changes between like molecules are 52% off, and 23 of the 27 clear ones have the right sign. The other methods' mean errors are PBE0-D3(BJ) 14% (a miss), r²SCAN-D4 17% (a miss), ωB97M(2) 27% (a miss), CCSD(T) 9.9% on 18. CCSD(T)'s leaves out 2 cases with a free Cu atom or opposed spins, withheld by a rule made after this check showed that such values can be far off.", "check_of_the_search": "Of 139 random reactions that were searched again, with 2.5 times the effort and other random starts, 0 of 263 species and 2 of 32 saddles came out over 4 kJ/mol lower. The largest fall in a barrier was 41 kJ/mol (13%). The reaction enthalpies moved by a mean of 0.1 kJ/mol (0.04%). That leaves out 1 whose repeat hadn't ended.", "doubts": ["Some of these results are doubtful; see the notes after them."], "products_less_reactants": {"enthalpy_at_298_K_kJ_per_mol": {"ωB97M-V": 45.0, "PBE0-D3(BJ)": 51.6, "r²SCAN-D4": 107.2, "ωB97M(2)": 237.0, "CCSD(T)": 118.6}, "agreement": "The 5 values agree on its sign. They span 192 kJ/mol, or 427% of ωB97M-V's.", "its_parts_kJ_per_mol": {"ωB97M-V electronic energy": 54.5, "spin–orbit shift": 0.0, "PBE0-D3(BJ) zero-point energy": -14.4, "heating to 298 K": 4.9}, "PBE0-D3(BJ)_entropy_at_298_K_J_per_mol_K": 184, "ωB97M-V_Gibbs_energy_at_1_bar_kJ_per_mol": {"298 K": -10, "500 K": -47, "700 K": -82}, "D3(BJ)_dispersion's_part_of_PBE0's_value_kJ_per_mol": 19.7}, "the_broken_bond_in_PBE0-D3(BJ)": {"ligand": "C2H4", "binds": "by 2 of its 2 possible donor atoms", "distances_Å": {"Co–C": [2.006, 2.006]}, "sum_of_those_bonds'_orders": 1.01, "ligand's_intrinsic_charge_e": -0.24, "ligand's_Bader_charge_e": -0.2, "electronic_energy_to_part_the_unrelaxed_fragments_kJ_per_mol": 142, "their_relaxation_afterwards_kJ_per_mol": {"the rest": -37, "the ligand": -44}}, "repeat_with_ωB97M-V's_structures": {"reaction": {"enthalpy_at_298_K_kJ_per_mol": {"ωB97M-V": 42.5, "PBE0-D3(BJ)": 49.4, "r²SCAN-D4": 103.5, "ωB97M(2)": 229.5}, "change_from_the_first_kJ_per_mol": {"ωB97M-V electronic energy": -0.3, "zero-point energy": -2.6}}}, "ceilings_on_the_rate": {"method": "A rough ceiling, as no path was searched: the equilibrium constant, times the rate at which the two products would rejoin if every collision of hard spheres 5 Å across did so, and at most kT/h. A barrier to rejoining, a change of spin or the need to line up makes the real rate lower, perhaps by powers of ten. It's the forward rate alone, in the high-pressure limit, so a small molecule at a reactor's pressure can be far slower, and a surface far faster. The rates aren't checked against measurements, and an error of 10 kJ/mol changes one 8-fold at 300 °C. The methods share their entropies, whose error can be tenfold too, and isn't in the spread.", "200 °C": {"log10_of_the_rate_per_s": {"ωB97M-V": 13.0, "PBE0-D3(BJ)": 13.0, "r²SCAN-D4": 7.6, "ωB97M(2)": -6.7, "CCSD(T)": 6.4}, "spread_across_methods_in_powers_of_ten": 19.7, "at the cap that kT/h sets": ["ωB97M-V", "PBE0-D3(BJ)"]}, "300 °C": {"log10_of_the_rate_per_s": {"ωB97M-V": 13.1, "PBE0-D3(BJ)": 13.1, "r²SCAN-D4": 9.6, "ωB97M(2)": -2.2, "CCSD(T)": 8.6}, "spread_across_methods_in_powers_of_ten": 15.3, "at the cap that kT/h sets": ["ωB97M-V", "PBE0-D3(BJ)"]}, "400 °C": {"log10_of_the_rate_per_s": {"ωB97M-V": 13.1, "PBE0-D3(BJ)": 13.1, "r²SCAN-D4": 11.0, "ωB97M(2)": 0.9, "CCSD(T)": 10.1}, "spread_across_methods_in_powers_of_ten": 12.2, "at the cap that kT/h sets": ["ωB97M-V", "PBE0-D3(BJ)"]}}, "species": [{"species": "CoCp(C2H4)2", "name": "(cyclopentadienyl)bis(ethylene)cobalt", "formula": "C9H13Co", "spin": "singlet", "spins_tried": ["singlet", "triplet"], "starts_relaxed": {"by the learned potential": 74, "by DFT, until clearly higher": 3}, "in_PBE0-D3(BJ)": {"bonds_to_the_centre": [{"ligand": "Cp", "count": 1, "binds": "by 5 of its 5 possible donor atoms", "distances_Å": {"Co–C": [2.058, 2.065, 2.081, 2.092, 2.092]}, "sum_of_those_bonds'_orders": 1.16, "ligand's_intrinsic_charge_e": -0.39}, {"ligand": "C2H4", "count": 2, "binds": "by 2 of its 2 possible donor atoms", "distances_Å": {"Co–C": [2.006, 2.006]}, "sum_of_those_bonds'_orders": 1.01, "ligand's_intrinsic_charge_e": -0.24}], "angles_degrees": {"C2H4–Co–C2H4": [98], "C2H4–Co–Cp": [131]}, "centre's_charge_e": {"intrinsic": 0.87, "Bader": 0.67}, "dipole_moment_D": 0.65, "highest_filled_level_eV": -5.78, "orbital_gap_eV": 5.23, "zero_point_energy_kJ_per_mol": 510.9, "entropy_at_298_K_J_per_mol_K": 411, "strongest_harmonic_infrared_bands_[cm⁻¹,km/mol]": [[433, 42], [835, 44], [1239, 40], [1258, 39], [3143, 48]], "atoms_Å": "Co 0.000 0.000 0.000; C 0.504 -1.819 0.877; C -0.236 -2.028 -0.310; C 0.487 -1.473 -1.403; C 1.665 -0.898 -0.894; C 1.666 -1.093 0.515; H 0.223 -2.123 1.871; H -1.196 -2.515 -0.378; H 0.171 -1.469 -2.434; H 2.417 -0.374 -1.463; H 2.423 -0.734 1.195; C -1.542 0.726 -1.057; C -1.970 0.312 0.208; H -1.447 1.779 -1.287; H -1.723 0.099 -1.923; H -2.486 -0.633 0.328; H -2.210 1.042 0.969; C 0.355 1.407 1.382; C 0.805 1.830 0.128; H 1.056 1.028 2.116; H -0.544 1.831 1.811; H 1.860 1.779 -0.116; H 0.261 2.585 -0.424"}}, {"species": "CoCp(C2H4)", "name": "(cyclopentadienyl)(ethylene)cobalt", "formula": "C7H9Co", "spin": "triplet", "⟨S²⟩_in_ωB97M-V": 2.057, "spins_tried": ["singlet", "triplet"], "electronic_energies_of_other_low_spins_over_this_one_kJ_per_mol": {"broken-symmetry singlet (a mixture of spins, with ⟨S²⟩ = 0.89 in ωB97M-V)": {"ωB97M-V": 56.0, "PBE0-D3(BJ)": 52.2, "r²SCAN-D4": 42.2, "ωB97M(2)": 16.5}}, "starts_relaxed": {"by the learned potential": 54, "by DFT, until clearly higher": 2}, "in_PBE0-D3(BJ)": {"bonds_to_the_centre": [{"ligand": "Cp", "count": 1, "binds": "by 5 of its 5 possible donor atoms", "distances_Å": {"Co–C": [2.136, 2.193, 2.193, 2.303, 2.303]}, "sum_of_those_bonds'_orders": 0.75, "ligand's_intrinsic_charge_e": -0.68}, {"ligand": "C2H4", "count": 1, "binds": "by 2 of its 2 possible donor atoms", "distances_Å": {"Co–C": [1.984, 1.984]}, "sum_of_those_bonds'_orders": 1.04, "ligand's_intrinsic_charge_e": -0.32}], "angles_degrees": {"C2H4–Co–Cp": [149]}, "centre's_charge_e": {"intrinsic": 1.0, "Bader": 0.76}, "centre's_intrinsic_spin_population": 2.05, "dipole_moment_D": 1.01, "highest_filled_level_eV": -5.91, "orbital_gap_eV": 4.95, "zero_point_energy_kJ_per_mol": 362.3, "entropy_at_298_K_J_per_mol_K": 376, "strongest_harmonic_infrared_bands_[cm⁻¹,km/mol]": [[702, 17], [870, 78], [922, 39], [1029, 38], [1228, 88]], "atoms_Å": "Co 0.000 0.000 0.000; C 1.117 -1.343 -1.325; C 0.122 -0.783 -2.162; C 0.312 0.614 -2.197; C 1.426 0.929 -1.382; C 1.940 -0.285 -0.848; H 1.250 -2.393 -1.115; H -0.660 -1.330 -2.665; H -0.299 1.325 -2.732; H 1.836 1.915 -1.223; H 2.823 -0.390 -0.237; C -1.541 0.941 0.822; C -1.731 -0.449 0.859; H -2.072 1.562 0.111; H -1.192 1.459 1.713; H -1.529 -0.996 1.777; H -2.414 -0.941 0.175"}}, {"species": "C2H4", "name": "ethylene", "formula": "C2H4", "smiles": "C=C", "spin": "singlet"}], "notes_on_the_results": {"doubts": ["ωB97M-V's reaction energy is 74 kJ/mol below CCSD(T)'s 128 (both electronic), so the main value is unsure.", "The reaction energy by ωB97M(2) lies 130 kJ/mol outside the range of ωB97M-V, PBE0-D3(BJ) and r²SCAN-D4. Either side may be wrong, as where one determinant describes a species badly.", "CCSD(T) is unsure for CoCp(C2H4)2, whose T1 diagnostic is 0.042."]}, "run_times": ["search over shapes, conformers and spins, with the learned potential OrbMol-v2, 3 runs (6 to 23 atoms): 14 to 280 s each on 4 vCPUs (AMD EPYC).", "PBE0-D3(BJ) relaxations and vibrations, in the DFT code, 2 runs (17 to 23 atoms): 572 to 954 s each on 8 vCPUs (AMD EPYC).", "single points in four functionals, with PBE0's charges and bond orders, in the DFT code, 5 runs (17 to 23 atoms): 393 to 1,067 s each on 8 vCPUs (AMD EPYC).", "PBE0-D3(BJ) relaxations and vibrations, in the DFT code (6 atoms): 10 s on 4 vCPUs (AMD EPYC).", "single points in four functionals, with PBE0's charges and bond orders, in the DFT code, 2 runs (6 atoms): 15 to 17 s each on 4 vCPUs (AMD EPYC).", "CCSD(T) in a triple-zeta basis, and MP2 in a quadruple-zeta one, in the DFT code (23 atoms): 32 s on one H200.", "CCSD(T) in a triple-zeta basis, and MP2 in a quadruple-zeta one, in the DFT code, in which at least one calculation stopped for want of memory (17 atoms): 597 s on 16 vCPUs (AMD EPYC).", "CCSD(T) in a triple-zeta basis, and MP2 in a quadruple-zeta one, in the DFT code (17 atoms): 2,238 s on 32 vCPUs (Intel Xeon).", "CCSD(T) in a triple-zeta basis, and MP2 in a quadruple-zeta one, in the DFT code (6 atoms): 5 s on 4 vCPUs (AMD EPYC).", "PBE0-D3(BJ) single points of the two unrelaxed fragments, in the DFT code (17 atoms): 23 s on 8 vCPUs (AMD EPYC).", "ωB97M-V relaxation and vibrations, in the DFT code, 2 runs (17 to 23 atoms): 376 to 397 s each on 16 vCPUs (AMD EPYC, Intel Xeon).", "ωB97M-V relaxation and vibrations, in the DFT code (6 atoms): 24 s on 4 vCPUs (AMD EPYC)."]}